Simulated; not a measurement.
{"formula": "Mg2SiSe4", "space_group": "Pnma", "property": "point defect", "of": {"defect": "Si on Mg's site", "site": ["Mg", "4a", 0, 0, 0]}, "method": {"name": "r²SCAN supercell at one k-point, searched from several starting structures in PBEsol, corrected for its size, and set against HSE06's band edges", "program": "VASP 6.6.1, with our DFT code for the band edges and the permittivity, and pydefect 0.10.1 for the correction", "known_error": "This sort of defect wasn't checked systematically, but donors' levels deeper than 0.1 eV were 0.4 eV from measured ones on average, and anion vacancies' 0.6 eV; formation energies were 0.5 eV off for Schottky and Frenkel pairs, nearly all in halides, and a like calculation of neutral oxygen vacancies was 0.8 eV off."}, "notes": ["The remaining notes are on the crystal's structure and ground state.", "The gap in r²SCAN is typically 20 to 30% too narrow, by our tests."], "caution": "Some of these results are doubtful; see the notes after them.", "values": {"host_band_gap_eV": 3.07, "stable_charges": [2, 1, 0], "transition_levels": [{"charges": "+2/+1", "above_valence_band_eV": 0.95, "below_conduction_band_eV": 2.12}, {"charges": "+1/0", "above_valence_band_eV": 1.3, "below_conduction_band_eV": 1.76}], "formation_energy_with_fermi_level_at_valence_band_top_eV": {"+2": -0.72, "+1": 0.23, "0": 1.53, "-1": 4.86, "-2": 8.08}, "formation_energy_with_fermi_level_in_mid_gap_eV": 1.53, "growth_for_these_energies": {"favours_the_defect": "most", "chemical_potentials_from_elements_at_0_K_eV": {"Si": 0.0, "Mg": -2.22}, "in_equilibrium_with": ["elemental Si", "solid SiSe₂ (structure by analogy)"]}, "opposite_growth": {"chemical_potentials_from_elements_at_0_K_eV": {"Si": -1.64, "Mg": -2.91}, "in_equilibrium_with": ["solid MgSe from the Materials Project", "solid MgSe₂ from the Materials Project"], "adds_to_formation_energy_eV": 0.94}, "unpaired_electrons": {"+2": 0, "+1": 1, "0": 0}, "capture_of_a_carrier": {"charge_before": 1, "captures": "electron", "zero_phonon_line_eV": 1.76, "relaxation_energy_eV": 0.48, "mean_phonon_energy_meV": 26, "huang_rhys_factor": 18.9, "classical_barrier_to_nonradiative_capture_eV": 0.85, "emission_peak_if_radiative_eV": 1.28, "emission_width_at_300_K_eV": 0.39}}, "structure": {"cell": {"a": 13.405, "b": 7.831, "c": 6.254}, "sites": [["Mg", "4a", 0, 0, 0], ["Mg", "4c", 0.2318, 0.25, 0.4939], ["Si", "4c", 0.4111, 0.25, 0.9045], ["Se", "4c", 0.0677, 0.25, 0.7431], ["Se", "4c", 0.4076, 0.25, 0.2646], ["Se", "8d", 0.1673, 0.5212, 0.2491]], "relaxed_in": "r²SCAN", "starting_structure": "a calculated one from the Materials Project"}, "ground_state": {"method": "r²SCAN", "program": "our DFT code", "energy_above_hull_meV_per_atom": 0, "magnetic_order": "none"}, "notes_on_the_results": {"notes": ["Charges from +2 to −2 were calculated, in a supercell of 56 atoms whose images lie 10.0 Å apart. There, at one mean-value k-point, away from Γ, VASP relaxed 18 defect structures with PBEsol, and then, with r²SCAN, the best at each charge that the defect held. A relaxation stops, often at its first step in the second functional, once it is predicted to gain under 4 meV more in the first or 8 meV in the second, and that gain is counted. One that runs out of steps may have up to 50 meV left. The size correction (after Kumagai and Oba) uses a static permittivity of 9.4 to 10.7 by axis. Of two sites it is on the one that is lowest at a charge of +2, by 0.36 eV in PBEsol. Its other charges were started only there, and on another site its levels may differ.", "Aligned by the mean electrostatic potential, HSE06's valence-band top lies 0.35 eV below r²SCAN's, and its conduction-band bottom 0.11 eV above r²SCAN's, whose gap is 2.61 eV with the supercell's settings. Unless it is said below, a deep level stays put while those edges move, so its depth changes by that edge's shift.", "No negative state was found to be stable in the gap (though the crossing (0/−1) lies only 0.26 eV inside the conduction band).", "At a charge of +2, it has 6 Se at 2.51 to 2.60 Å, where Mg had 6 Se at 2.69 to 2.74 Å. At a charge of +1, with one unpaired electron and 36% of the atoms' spin on one Si, it has 6 Se at 2.60 to 2.66 Å, where Mg had 6 Se at 2.69 to 2.74 Å. At a charge of 0, it has 6 Se at 2.73 to 2.77 Å, where Mg had 6 Se at 2.69 to 2.74 Å.", "At a charge of −2 it or the atoms near it can rearrange, but the best such structure that was found misses being stable by 0.42 eV where it comes nearest: it has 5 Se at 2.39 to 2.93 Å, where Mg had 6 Se at 2.69 to 2.74 Å (of which 1 Se is now 2.97 Å away).", "At a charge of +1 the defect can capture an electron from the conduction-band bottom, which frees 1.76 eV. The atoms then move, by 3.3 amu^½ Å in mass-weighted distance, and give 0.48 eV to phonons, so the emission peaks at 1.28 eV. Of that relaxation, 0.14 eV is the correction for the cell's size, mostly for the ions' polarisation beyond it. The motion and its forces are only those within the cell. By the forces that set off that motion, the phonons' mean energy is 26 meV, and so the Huang–Rhys factor is 19. That makes the band 0.26 eV wide at half its height in the cold, and 0.39 eV at 300 K. The two states' parabolas cross 0.85 eV up, which is the classical barrier to capture without light. Any error in HSE06's gap passes into these energies. Stiff modes rule the phonons' mean energy, so the Huang–Rhys factor is a lower bound. In our tests in GaN, this method's emission peaks were 0.15 to 0.9 eV too low.", "With the Fermi level less than 0.36 eV above the valence-band top its energy is below zero, so it would form until it had pushed the Fermi level back.", "Only the nearest neighbours are listed, so longer bonds may be left out. HSE06 often makes so wide a gap too narrow, by a few tenths of an eV or, in the widest, by over 2 eV, so levels may lie further from one edge or both than is given, and one just inside the true gap may be missed. The edges' error also passes into the formation energies of charged states, and of those with a shallow or localised carrier."]}, "run_times": {"this_property": ["Our DFT code, r²SCAN single point (28 atoms, 18 k-points): 23 s on 4 vCPUs (AMD EPYC).", "Our DFT code, HSE06 single point (28 atoms, 18 k-points): 1.9 min on 32 vCPUs (AMD EPYC).", "Our DFT code, r²SCAN single point with band energies (28 atoms, 32 k-points, bands at 4 k-points): 14 s on 16 vCPUs (AMD EPYC).", "Our DFT code, r²SCAN DFPT Γ-point phonons, permittivity and Born charges with their ground state (28 atoms, 24 k-points, further k-points of its own for the field's response): 3.7 min on 16 vCPUs (AMD EPYC).", "pydefect, finite-size charge corrections, 18 runs: 2 to 3 s each on 4 vCPUs (AMD EPYC), summing to 44 s.", "Its runs, timed or not, include those on the perfect crystal, and any on an element, but not those behind its hull of competing phases."]}}